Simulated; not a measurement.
{"material": "amorphous Ti₀.₈Si₀.₂O₂ on 4H-SiC", "family": "amorphous insulators on GaN and silicon carbide", "design": {"channel": "4H-SiC", "host": "Ti", "guest": "Si", "share": 0.2, "nitrogen": 0}, "what": "one periodic stack of amorphous Ti₀.₈Si₀.₂O₂ and 4H-SiC(0001), with two interfaces", "formula": "Ti28C120H24O82Si127", "method": "Quenched from the melt with the learned potential PET-MAD, and partly relaxed in r²SCAN with the channel's inner planes held. The barriers use this stack's line-up, HSE06 edges for the channel, and dielectric-dependent PBE0 edges for the vibrating glass. The channel is two mirrored halves, whose backs are capped with hydrogen and face each other across a gap.", "check_against_measurements": {"summary": "Barriers for holes were compared with 18 photoemission values from three groups, mostly of simple oxides on GaN. A change of insulator within one group's values was 0.63 eV off, against 1.03 eV for predicting no change, but among the metal oxides alone it was hardly better than predicting no change. Barriers for electrons failed the same check (1.6 eV off, no better than no change), and oxynitrides, the interface's own dipole and the other properties are unchecked.", "properties": {"barrier for holes": {"bar": "missed, with an error in a change of 0.63 eV, where 0.5 was allowed and predicting no change gives 1.03", "least_change_taken_as_resolved": "0.65 eV"}}, "failed": {"barrier for electrons": "an error in a change of 1.63 eV, against a bar of 0.50 and 1.60 for predicting no change"}}, "caveats": ["The hybrid's gaps of these glasses can miss those of real films by about 2 eV either way. Silica's is 9.9 eV against a measured 8.9 (Afanas'ev and Stesmans, 2000), and MgO's barriers on GaN are 2.3 eV for holes and 0.1 for electrons, against a measured 1.2 and 2.8 (Supardan and colleagues, 2019)."], "caution": "Some of these results are doubtful; see the notes after them.", "quench_ps": 13.8, "barriers_ev": {"electrons": -0.019, "holes": 2.137}, "r2scan_gap_at_one_k_point_ev": 1.888, "largest_force_left_ev_angstrom": 0.242, "structure_from_learned_potential": {"lattice_angstrom": [[9.228, 5.328, 0.0], [-9.228, 5.328, 0.0], [0.0, 0.0, 45.467]], "sites_fractional": [["Si", 0.0047, 0.5019, 0.6025], ["Si", 0.1689, 0.8365, 0.6013], ["Si", 0.9948, 0.9953, 0.6039], ["Si", 0.168, 0.3329, 0.6018], ["Si", 0.3321, 0.669, 0.6031], ["Si", 0.3372, 0.1706, 0.6038], ["Si", 0.4983, 0.5022, 0.6033], ["Si", 0.6658, 0.8402, 0.602], ["Si", 0.5016, 0.005, 0.6035], ["Si", 0.6704, 0.3372, 0.6028], ["Si", 0.8347, 0.6685, 0.6029], ["Si", 0.839, 0.1727, 0.6028], ["C", 0.1679, 0.6694, 0.5885], ["C", 0.3358, 0.0041, 0.589], ["C", 0.1658, 0.1633, 0.5902], ["C", 0.3332, 0.5026, 0.5889], ["C", 0.4979, 0.8362, 0.5891], ["C", 0.5026, 0.3371, 0.5892], ["C", 0.6672, 0.6703, 0.59], ["C", 0.8348, 0.0036, 0.5889], ["C", 0.6695, 0.1694, 0.5894], ["C", 0.8364, 0.5031, 0.5895], ["C", 0.0, 0.834, 0.5887], ["C", 0.0032, 0.3359, 0.5878], ["Si", 0.1669, 0.6668, 0.5472], ["Si", 0.334, 0.001, 0.5475], ["Si", 0.1662, 0.1654, 0.5479], ["Si", 0.3332, 0.5006, 0.5474], ["Si", 0.4992, 0.8338, 0.5475], ["Si", 0.5003, 0.3338, 0.5477], ["Si", 0.6666, 0.6671, 0.5478], ["Si", 0.834, 0.001, 0.5474], ["Si", 0.6671, 0.167, 0.5477], ["Si", 0.8338, 0.5005, 0.5476], ["Si", 0.9998, 0.8335, 0.5473], ["Si", 0.0004, 0.3337, 0.5471], ["C", 0.1667, 0.5, 0.5336], ["C", 0.3333, 0.8333, 0.5336], ["C", 0.1667, 1.0, 0.5336], ["C", 0.3333, 0.3333, 0.5336], ["C", 0.5, 0.6667, 0.5336], ["C", 0.5, 0.1667, 0.5336], ["C", 0.6667, 0.5, 0.5336], ["C", 0.8333, 0.8333, 0.5336], ["C", 0.6667, 1.0, 0.5336], ["C", 0.8333, 0.3333, 0.5336], ["C", 0.0, 0.6667, 0.5336], ["C", 0.0, 0.1667, 0.5336], ["Si", 0.1667, 0.5, 0.492], ["Si", 0.3333, 0.8333, 0.492], ["Si", 0.1667, 1.0, 0.492], ["Si", 0.3333, 0.3333, 0.492], ["Si", 0.5, 0.6667, 0.492], ["Si", 0.5, 0.1667, 0.492], ["Si", 0.6667, 0.5, 0.492], ["Si", 0.8333, 0.8333, 0.492], ["Si", 0.6667, 1.0, 0.492], ["Si", 0.8333, 0.3333, 0.492], ["Si", 0.0, 0.6667, 0.492], ["Si", 0.0, 0.1667, 0.492], ["C", 0.1667, 0.6667, 0.4781], ["C", 0.3333, 0.0, 0.4781], ["C", 0.1667, 0.1667, 0.4781], ["C", 0.3333, 0.5, 0.4781], ["C", 0.5, 0.8333, 0.4781], ["C", 0.5, 0.3333, 0.4781], ["C", 0.6667, 0.6667, 0.4781], ["C", 0.8333, 0.0, 0.4781], ["C", 0.6667, 0.1667, 0.4781], ["C", 0.8333, 0.5, 0.4781], ["C", 0.0, 0.8333, 0.4781], ["C", 0.0, 0.3333, 0.4781], ["Si", 0.1667, 0.6667, 0.4366], ["Si", 0.3333, 0.0, 0.4366], ["Si", 0.1667, 0.1667, 0.4366], ["Si", 0.3333, 0.5, 0.4366], ["Si", 0.5, 0.8333, 0.4366], ["Si", 0.5, 0.3333, 0.4366], ["Si", 0.6667, 0.6667, 0.4366], ["Si", 0.8333, 0.0, 0.4366], ["Si", 0.6667, 0.1667, 0.4366], ["Si", 0.8333, 0.5, 0.4366], ["Si", 0.0, 0.8333, 0.4366], ["Si", 0.0, 0.3333, 0.4366], ["C", 1.0, 0.5, 0.4229], ["C", 0.1667, 0.8333, 0.4229], ["C", 0.0, 0.0, 0.4229], ["C", 0.1667, 0.3333, 0.4229], ["C", 0.3333, 0.6667, 0.4229], ["C", 0.3333, 0.1667, 0.4229], ["C", 0.5, 0.5, 0.4229], ["C", 0.6667, 0.8333, 0.4229], ["C", 0.5, 1.0, 0.4229], ["C", 0.6667, 0.3333, 0.4229], ["C", 0.8333, 0.6667, 0.4229], ["C", 0.8333, 0.1667, 0.4229], ["Si", 1.0, 0.5, 0.3812], ["Si", 0.1667, 0.8333, 0.3812], ["Si", 0.0, 0.0, 0.3812], ["Si", 0.1667, 0.3333, 0.3812], ["Si", 0.3333, 0.6667, 0.3812], ["Si", 0.3333, 0.1667, 0.3812], ["Si", 0.5, 0.5, 0.3812], ["Si", 0.6667, 0.8333, 0.3812], ["Si", 0.5, 1.0, 0.3812], ["Si", 0.6667, 0.3333, 0.3812], ["Si", 0.8333, 0.6667, 0.3812], ["Si", 0.8333, 0.1667, 0.3812], ["C", 0.1667, 0.6667, 0.3673], ["C", 0.3333, 0.0, 0.3673], ["C", 0.1667, 0.1667, 0.3673], ["C", 0.3333, 0.5, 0.3673], ["C", 0.5, 0.8333, 0.3673], ["C", 0.5, 0.3333, 0.3673], ["C", 0.6667, 0.6667, 0.3673], ["C", 0.8333, 0.0, 0.3673], ["C", 0.6667, 0.1667, 0.3673], ["C", 0.8333, 0.5, 0.3673], ["C", 0.0, 0.8333, 0.3673], ["C", 0.0, 0.3333, 0.3673], ["H", 0.1667, 0.6667, 0.3438], ["H", 0.3333, 0.0, 0.3438], ["H", 0.1667, 0.1667, 0.3438], ["H", 0.3333, 0.5, 0.3438], ["H", 0.5, 0.8333, 0.3438], ["H", 0.5, 0.3333, 0.3438], ["H", 0.6667, 0.6667, 0.3438], ["H", 0.8333, 0.0, 0.3438], ["H", 0.6667, 0.1667, 0.3438], ["H", 0.8333, 0.5, 0.3438], ["H", 0.0, 0.8333, 0.3438], ["H", 0.0, 0.3333, 0.3438], ["Si", 0.999, 0.5026, 0.0005], ["Si", 0.1647, 0.8361, 0.0002], ["Si", 0.9932, 0.0009, 0.9992], ["Si", 0.1628, 0.3394, 1.0], ["Si", 0.332, 0.6692, 0.0012], ["Si", 0.3272, 0.1678, 0.001], ["Si", 0.4988, 0.5056, 0.0004], ["Si", 0.6649, 0.8352, 0.0004], ["Si", 0.4937, 0.9958, 0.0014], ["Si", 0.65, 0.3246, 0.9971], ["Si", 0.8329, 0.6716, 0.9998], ["Si", 0.8295, 0.1757, 0.9984], ["C", 0.165, 0.669, 0.0144], ["C", 0.3298, 0.0018, 0.0145], ["C", 0.1608, 0.169, 0.0128], ["C", 0.3313, 0.5022, 0.0143], ["C", 0.4982, 0.8326, 0.0148], ["C", 0.4955, 0.3356, 0.0135], ["C", 0.6669, 0.6695, 0.0144], ["C", 0.8294, 0.0059, 0.0129], ["C", 0.6599, 0.1667, 0.0131], ["C", 0.8249, 0.4962, 0.0111], ["C", 0.9988, 0.8367, 0.0141], ["C", 0.9965, 0.3359, 0.0143], ["Si", 0.1665, 0.667, 0.0556], ["Si", 0.3325, 0.0001, 0.0556], ["Si", 0.1652, 0.1669, 0.0549], ["Si", 0.333, 0.5004, 0.0556], ["Si", 0.4999, 0.833, 0.0558], ["Si", 0.5001, 0.3339, 0.0552], ["Si", 0.6671, 0.6673, 0.0555], ["Si", 0.8327, 0.0014, 0.0548], ["Si", 0.6658, 0.1672, 0.0549], ["Si", 0.831, 0.4985, 0.0544], ["Si", 0.9999, 0.8341, 0.0553], ["Si", 0.9994, 0.3335, 0.0554], ["C", 0.1667, 0.5, 0.0691], ["C", 0.3333, 0.8333, 0.0691], ["C", 0.1667, 1.0, 0.0691], ["C", 0.3333, 0.3333, 0.0691], ["C", 0.5, 0.6667, 0.0691], ["C", 0.5, 0.1667, 0.0691], ["C", 0.6667, 0.5, 0.0691], ["C", 0.8333, 0.8333, 0.0691], ["C", 0.6667, 1.0, 0.0691], ["C", 0.8333, 0.3333, 0.0691], ["C", 0.0, 0.6667, 0.0691], ["C", 0.0, 0.1667, 0.0691], ["Si", 0.1667, 0.5, 0.1108], ["Si", 0.3333, 0.8333, 0.1108], ["Si", 0.1667, 1.0, 0.1108], ["Si", 0.3333, 0.3333, 0.1108], ["Si", 0.5, 0.6667, 0.1108], ["Si", 0.5, 0.1667, 0.1108], ["Si", 0.6667, 0.5, 0.1108], ["Si", 0.8333, 0.8333, 0.1108], ["Si", 0.6667, 1.0, 0.1108], ["Si", 0.8333, 0.3333, 0.1108], ["Si", 0.0, 0.6667, 0.1108], ["Si", 0.0, 0.1667, 0.1108], ["C", 0.1667, 0.6667, 0.1246], ["C", 0.3333, 0.0, 0.1246], ["C", 0.1667, 0.1667, 0.1246], ["C", 0.3333, 0.5, 0.1246], ["C", 0.5, 0.8333, 0.1246], ["C", 0.5, 0.3333, 0.1246], ["C", 0.6667, 0.6667, 0.1246], ["C", 0.8333, 0.0, 0.1246], ["C", 0.6667, 0.1667, 0.1246], ["C", 0.8333, 0.5, 0.1246], ["C", 0.0, 0.8333, 0.1246], ["C", 0.0, 0.3333, 0.1246], ["Si", 0.1667, 0.6667, 0.1661], ["Si", 0.3333, 0.0, 0.1661], ["Si", 0.1667, 0.1667, 0.1661], ["Si", 0.3333, 0.5, 0.1661], ["Si", 0.5, 0.8333, 0.1661], ["Si", 0.5, 0.3333, 0.1661], ["Si", 0.6667, 0.6667, 0.1661], ["Si", 0.8333, 0.0, 0.1661], ["Si", 0.6667, 0.1667, 0.1661], ["Si", 0.8333, 0.5, 0.1661], ["Si", 0.0, 0.8333, 0.1661], ["Si", 0.0, 0.3333, 0.1661], ["C", 1.0, 0.5, 0.1799], ["C", 0.1667, 0.8333, 0.1799], ["C", 0.0, 0.0, 0.1799], ["C", 0.1667, 0.3333, 0.1799], ["C", 0.3333, 0.6667, 0.1799], ["C", 0.3333, 0.1667, 0.1799], ["C", 0.5, 0.5, 0.1799], ["C", 0.6667, 0.8333, 0.1799], ["C", 0.5, 1.0, 0.1799], ["C", 0.6667, 0.3333, 0.1799], ["C", 0.8333, 0.6667, 0.1799], ["C", 0.8333, 0.1667, 0.1799], ["Si", 1.0, 0.5, 0.2215], ["Si", 0.1667, 0.8333, 0.2215], ["Si", 0.0, 0.0, 0.2215], ["Si", 0.1667, 0.3333, 0.2215], ["Si", 0.3333, 0.6667, 0.2215], ["Si", 0.3333, 0.1667, 0.2215], ["Si", 0.5, 0.5, 0.2215], ["Si", 0.6667, 0.8333, 0.2215], ["Si", 0.5, 1.0, 0.2215], ["Si", 0.6667, 0.3333, 0.2215], ["Si", 0.8333, 0.6667, 0.2215], ["Si", 0.8333, 0.1667, 0.2215], ["C", 0.1667, 0.6667, 0.2354], ["C", 0.3333, 0.0, 0.2354], ["C", 0.1667, 0.1667, 0.2354], ["C", 0.3333, 0.5, 0.2354], ["C", 0.5, 0.8333, 0.2354], ["C", 0.5, 0.3333, 0.2354], ["C", 0.6667, 0.6667, 0.2354], ["C", 0.8333, 0.0, 0.2354], ["C", 0.6667, 0.1667, 0.2354], ["C", 0.8333, 0.5, 0.2354], ["C", 0.0, 0.8333, 0.2354], ["C", 0.0, 0.3333, 0.2354], ["H", 0.1667, 0.6667, 0.2589], ["H", 0.3333, 0.0, 0.2589], ["H", 0.1667, 0.1667, 0.2589], ["H", 0.3333, 0.5, 0.2589], ["H", 0.5, 0.8333, 0.2589], ["H", 0.5, 0.3333, 0.2589], ["H", 0.6667, 0.6667, 0.2589], ["H", 0.8333, 0.0, 0.2589], ["H", 0.6667, 0.1667, 0.2589], ["H", 0.8333, 0.5, 0.2589], ["H", 0.0, 0.8333, 0.2589], ["H", 0.0, 0.3333, 0.2589], ["O", 0.883, 0.1827, 0.8013], ["Ti", 0.1811, 0.8575, 0.676], ["Ti", 0.3164, 0.0931, 0.8828], ["O", 0.3301, 0.516, 0.9195], ["Ti", 0.6517, 0.8822, 0.6764], ["O", 0.5018, 0.0208, 0.6395], ["O", 0.2692, 0.4426, 0.813], ["O", 0.4513, 0.4881, 0.862], ["O", 0.4893, 0.8322, 0.9148], ["O", 0.0108, 0.2386, 0.693], ["O", 0.9647, 0.9608, 0.6399], ["Ti", 0.5445, 0.0935, 0.757], ["O", 0.6814, 0.6061, 0.8205], ["O", 0.7645, 0.8725, 0.8113], ["Ti", 0.661, 0.6203, 0.7169], ["Si", 0.0317, 0.4537, 0.8755], ["Ti", 0.6754, 0.391, 0.8162], ["O", 0.1076, 0.7339, 0.7497], ["O", 0.6985, 0.7777, 0.7423], ["Ti", 0.6999, 0.7177, 0.7784], ["O", 0.7403, 0.2233, 0.7483], ["O", 0.6621, 0.8223, 0.9646], ["O", 0.6105, 0.2916, 0.9594], ["O", 0.42, 0.2891, 0.9123], ["O", 0.2568, 0.5598, 0.7363], ["Ti", 0.0208, 0.3398, 0.6586], ["O", 0.0174, 0.4954, 0.6381], ["O", 0.3379, 0.674, 0.9644], ["O", 0.4763, 0.146, 0.8643], ["O", 0.743, 0.0322, 0.7006], ["O", 0.2262, 0.1983, 0.8729], ["O", 0.6493, 0.2066, 0.6916], ["O", 0.4318, 0.9438, 0.735], ["Ti", 0.6577, 0.8978, 0.8894], ["O", 0.0398, 0.6102, 0.8689], ["O", 0.6631, 0.8653, 0.6372], ["O", 0.3824, 0.0457, 0.9222], ["O", 0.3113, 0.3707, 0.7569], ["O", 0.2587, 0.2706, 0.7012], ["O", 0.3305, 0.0238, 0.6887], ["Ti", 0.8194, 0.3338, 0.9334], ["O", 0.8196, 0.9845, 0.9101], ["Ti", 0.3927, 0.3874, 0.6725], ["Ti", 0.0014, 0.6568, 0.784], ["Ti", 0.4792, 0.1439, 0.666], ["O", 0.8899, 0.3253, 0.8605], ["O", 0.4691, 0.7653, 0.6885], ["O", 0.7542, 0.7846, 0.6826], ["Ti", 0.8374, 0.2214, 0.7117], ["O", 0.6683, 0.779, 0.8622], ["O", 0.8517, 0.6944, 0.9642], ["O", 0.9704, 0.8162, 0.9167], ["Ti", 0.9951, 0.6847, 0.9366], ["O", 0.1606, 0.3695, 0.9647], ["O", 0.4631, 0.2134, 0.7568], ["Ti", 0.5093, 0.6603, 0.9391], ["O", 0.5229, 0.3317, 0.6812], ["O", 0.8334, 0.4591, 0.7894], ["O", 0.4819, 0.4988, 0.6387], ["O", 0.6989, 0.2204, 0.906], ["Ti", 0.2871, 0.547, 0.7782], ["O", 0.5812, 0.9952, 0.787], ["Si", 0.0612, 0.7598, 0.853], ["Ti", 0.7125, 0.0406, 0.8153], ["O", 0.2153, 0.7168, 0.6916], ["O", 0.4818, 0.3601, 0.8014], ["O", 0.1651, 0.3251, 0.6377], ["O", 0.7716, 0.5516, 0.7014], ["O", 0.1711, 0.8395, 0.6372], ["O", 0.1685, 0.8317, 0.9643], ["O", 0.9048, 0.3931, 0.6886], ["Ti", 0.3528, 0.8624, 0.9366], ["O", 0.8633, 0.1925, 0.6386], ["O", 0.0887, 0.7412, 0.8181], ["O", 0.4918, 0.5376, 0.6994], ["O", 0.0099, 0.8367, 0.6858], ["O", 0.6721, 0.0289, 0.8572], ["O", 0.1805, 0.6913, 0.9231], ["Ti", 0.687, 0.2328, 0.8644], ["O", 0.8454, 0.5124, 0.9241], ["O", 0.1772, 0.4453, 0.8703], ["O", 0.0809, 0.497, 0.7848], ["O", 0.6585, 0.7125, 0.9162], ["Si", 0.7692, 0.7626, 0.838], ["O", 0.3272, 0.7347, 0.7772], ["Ti", 0.8453, 0.8603, 0.9359], ["O", 0.5043, 0.523, 0.9648], ["Si", 0.3115, 0.6569, 0.6743], ["O", 0.1894, 0.9029, 0.8689], ["O", 0.8405, 0.6763, 0.6394], ["O", 0.998, 0.2973, 0.7428], ["Si", 0.455, 0.3581, 0.7644], ["O", 0.0127, 0.5148, 0.9645], ["Ti", 0.1711, 0.5094, 0.939], ["Ti", 0.2787, 0.7512, 0.7403], ["O", 0.4761, 0.9726, 0.9661], ["O", 0.232, 0.4851, 0.6817], ["O", 0.6026, 0.5093, 0.754], ["Ti", 0.1809, 0.3634, 0.7192], ["O", 0.8267, 0.2117, 0.9635], ["O", 0.0103, 0.4063, 0.9122], ["O", 0.3276, 0.6769, 0.639], ["O", 0.8759, 0.723, 0.7782], ["Si", 0.4474, 0.2103, 0.9394], ["Ti", 0.9149, 0.33, 0.7767], ["Ti", 0.3021, 0.3848, 0.8851], ["O", 0.6636, 0.2154, 0.8191], ["Si", 0.8919, 0.8164, 0.6612], ["O", 0.9165, 0.7803, 0.8516], ["Ti", 0.4499, 0.4993, 0.822], ["Ti", 0.7378, 0.399, 0.678], ["O", 0.3534, 0.1815, 0.6397], ["O", 0.6799, 0.3414, 0.6387], ["O", 0.9722, 0.9902, 0.9636], ["O", 0.7017, 0.4122, 0.8541], ["O", 0.3301, 0.1732, 0.9654], ["O", 0.4951, 0.6345, 0.7908]]}, "structure_after_r2scan": {"lattice_angstrom": [[9.228, 5.328, 0.0], [-9.228, 5.328, 0.0], [0.0, 0.0, 45.467]], "sites_fractional": [["Si", 0.003, 0.4976, 0.603], ["Si", 0.1701, 0.8338, 0.6018], ["Si", 0.9952, 0.9915, 0.6039], ["Si", 0.1684, 0.3301, 0.6011], ["Si", 0.3326, 0.665, 0.603], ["Si", 0.3398, 0.169, 0.6044], ["Si", 0.4998, 0.499, 0.6032], ["Si", 0.6663, 0.8362, 0.6021], ["Si", 0.5027, 0.0012, 0.6026], ["Si", 0.6711, 0.3333, 0.6023], ["Si", 0.8368, 0.6656, 0.6025], ["Si", 0.839, 0.1687, 0.6025], ["C", 0.1678, 0.666, 0.5891], ["C", 0.3363, 0.0019, 0.5893], ["C", 0.1671, 0.1604, 0.5905], ["C", 0.3346, 0.4999, 0.5888], ["C", 0.4984, 0.8323, 0.5891], ["C", 0.5035, 0.3343, 0.5892], ["C", 0.6685, 0.6676, 0.5902], ["C", 0.8351, 0.0001, 0.589], ["C", 0.6701, 0.1662, 0.589], ["C", 0.8365, 0.5, 0.5892], ["C", 0.0018, 0.8317, 0.5887], ["C", 0.0031, 0.3333, 0.5878], ["Si", 0.1666, 0.6661, 0.5475], ["Si", 0.334, 0.0008, 0.5476], ["Si", 0.1665, 0.1646, 0.548], ["Si", 0.3335, 0.5003, 0.5474], ["Si", 0.4993, 0.8331, 0.5475], ["Si", 0.5004, 0.3333, 0.5477], ["Si", 0.6668, 0.6666, 0.5478], ["Si", 0.8339, 0.0003, 0.5475], ["Si", 0.6673, 0.1665, 0.5475], ["Si", 0.834, 0.5001, 0.5475], ["Si", 0.0003, 0.8332, 0.5473], ["Si", 0.0003, 0.3334, 0.547], ["C", 0.1667, 0.5, 0.5336], ["C", 0.3333, 0.8333, 0.5336], ["C", 0.1667, 1.0, 0.5336], ["C", 0.3333, 0.3333, 0.5336], ["C", 0.5, 0.6667, 0.5336], ["C", 0.5, 0.1667, 0.5336], ["C", 0.6667, 0.5, 0.5336], ["C", 0.8333, 0.8333, 0.5336], ["C", 0.6667, 1.0, 0.5336], ["C", 0.8333, 0.3333, 0.5336], ["C", 0.0, 0.6667, 0.5336], ["C", 0.0, 0.1667, 0.5336], ["Si", 0.1667, 0.5, 0.492], ["Si", 0.3333, 0.8333, 0.492], ["Si", 0.1667, 1.0, 0.492], ["Si", 0.3333, 0.3333, 0.492], ["Si", 0.5, 0.6667, 0.492], ["Si", 0.5, 0.1667, 0.492], ["Si", 0.6667, 0.5, 0.492], ["Si", 0.8333, 0.8333, 0.492], ["Si", 0.6667, 1.0, 0.492], ["Si", 0.8333, 0.3333, 0.492], ["Si", 0.0, 0.6667, 0.492], ["Si", 0.0, 0.1667, 0.492], ["C", 0.1667, 0.6667, 0.4781], ["C", 0.3333, 0.0, 0.4781], ["C", 0.1667, 0.1667, 0.4781], ["C", 0.3333, 0.5, 0.4781], ["C", 0.5, 0.8333, 0.4781], ["C", 0.5, 0.3333, 0.4781], ["C", 0.6667, 0.6667, 0.4781], ["C", 0.8333, 0.0, 0.4781], ["C", 0.6667, 0.1667, 0.4781], ["C", 0.8333, 0.5, 0.4781], ["C", 0.0, 0.8333, 0.4781], ["C", 0.0, 0.3333, 0.4781], ["Si", 0.1667, 0.6667, 0.4366], ["Si", 0.3333, 0.0, 0.4366], ["Si", 0.1667, 0.1667, 0.4366], ["Si", 0.3333, 0.5, 0.4366], ["Si", 0.5, 0.8333, 0.4366], ["Si", 0.5, 0.3333, 0.4366], ["Si", 0.6667, 0.6667, 0.4366], ["Si", 0.8333, 0.0, 0.4366], ["Si", 0.6667, 0.1667, 0.4366], ["Si", 0.8333, 0.5, 0.4366], ["Si", 0.0, 0.8333, 0.4366], ["Si", 0.0, 0.3333, 0.4366], ["C", 1.0, 0.5, 0.4229], ["C", 0.1667, 0.8333, 0.4229], ["C", 0.0, 0.0, 0.4229], ["C", 0.1667, 0.3333, 0.4229], ["C", 0.3333, 0.6667, 0.4229], ["C", 0.3333, 0.1667, 0.4229], ["C", 0.5, 0.5, 0.4229], ["C", 0.6667, 0.8333, 0.4229], ["C", 0.5, 1.0, 0.4229], ["C", 0.6667, 0.3333, 0.4229], ["C", 0.8333, 0.6667, 0.4229], ["C", 0.8333, 0.1667, 0.4229], ["Si", 1.0, 0.5, 0.3812], ["Si", 0.1667, 0.8333, 0.3812], ["Si", 0.0, 0.0, 0.3812], ["Si", 0.1667, 0.3333, 0.3812], ["Si", 0.3333, 0.6667, 0.3812], ["Si", 0.3333, 0.1667, 0.3812], ["Si", 0.5, 0.5, 0.3812], ["Si", 0.6667, 0.8333, 0.3812], ["Si", 0.5, 1.0, 0.3812], ["Si", 0.6667, 0.3333, 0.3812], ["Si", 0.8333, 0.6667, 0.3812], ["Si", 0.8333, 0.1667, 0.3812], ["C", 0.1667, 0.6667, 0.3673], ["C", 0.3333, 0.0, 0.3673], ["C", 0.1667, 0.1667, 0.3673], ["C", 0.3333, 0.5, 0.3673], ["C", 0.5, 0.8333, 0.3673], ["C", 0.5, 0.3333, 0.3673], ["C", 0.6667, 0.6667, 0.3673], ["C", 0.8333, 0.0, 0.3673], ["C", 0.6667, 0.1667, 0.3673], ["C", 0.8333, 0.5, 0.3673], ["C", 0.0, 0.8333, 0.3673], ["C", 0.0, 0.3333, 0.3673], ["H", 0.1667, 0.6667, 0.3438], ["H", 0.3333, 0.0, 0.3438], ["H", 0.1667, 0.1667, 0.3438], ["H", 0.3333, 0.5, 0.3438], ["H", 0.5, 0.8333, 0.3438], ["H", 0.5, 0.3333, 0.3438], ["H", 0.6667, 0.6667, 0.3438], ["H", 0.8333, 0.0, 0.3438], ["H", 0.6667, 0.1667, 0.3438], ["H", 0.8333, 0.5, 0.3438], ["H", 0.0, 0.8333, 0.3438], ["H", 0.0, 0.3333, 0.3438], ["Si", 0.0011, 0.5, 0.0002], ["Si", 0.167, 0.8339, 1.0], ["Si", 0.9953, 0.9988, 0.9993], ["Si", 0.1649, 0.3369, 0.0001], ["Si", 0.3338, 0.6673, 0.0013], ["Si", 0.3293, 0.1652, 0.0008], ["Si", 0.5002, 0.5028, 0.001], ["Si", 0.6667, 0.8328, 0.0004], ["Si", 0.4958, 0.9945, 0.0014], ["Si", 0.6531, 0.3229, 0.9974], ["Si", 0.8344, 0.6688, 0.9997], ["Si", 0.8314, 0.173, 0.9986], ["C", 0.1664, 0.667, 0.0142], ["C", 0.3316, 0.9999, 0.0143], ["C", 0.163, 0.1669, 0.0126], ["C", 0.3328, 0.5006, 0.0144], ["C", 0.5001, 0.8313, 0.0146], ["C", 0.4971, 0.3331, 0.0134], ["C", 0.6686, 0.6675, 0.0143], ["C", 0.8311, 0.0037, 0.0128], ["C", 0.662, 0.1648, 0.0131], ["C", 0.8274, 0.4947, 0.011], ["C", 0.0004, 0.8345, 0.0138], ["C", 0.9983, 0.3338, 0.0142], ["Si", 0.1667, 0.6666, 0.0555], ["Si", 0.3326, 0.9997, 0.0555], ["Si", 0.1655, 0.1665, 0.0549], ["Si", 0.333, 0.5001, 0.0556], ["Si", 0.5001, 0.8327, 0.0558], ["Si", 0.5002, 0.3334, 0.0552], ["Si", 0.6674, 0.667, 0.0555], ["Si", 0.8328, 0.001, 0.0548], ["Si", 0.666, 0.1667, 0.055], ["Si", 0.8313, 0.4982, 0.0544], ["Si", 0.0002, 0.8337, 0.0552], ["Si", 0.9996, 0.3332, 0.0554], ["C", 0.1667, 0.5, 0.0691], ["C", 0.3333, 0.8333, 0.0691], ["C", 0.1667, 1.0, 0.0691], ["C", 0.3333, 0.3333, 0.0691], ["C", 0.5, 0.6667, 0.0691], ["C", 0.5, 0.1667, 0.0691], ["C", 0.6667, 0.5, 0.0691], ["C", 0.8333, 0.8333, 0.0691], ["C", 0.6667, 1.0, 0.0691], ["C", 0.8333, 0.3333, 0.0691], ["C", 0.0, 0.6667, 0.0691], ["C", 0.0, 0.1667, 0.0691], ["Si", 0.1667, 0.5, 0.1108], ["Si", 0.3333, 0.8333, 0.1108], ["Si", 0.1667, 1.0, 0.1108], ["Si", 0.3333, 0.3333, 0.1108], ["Si", 0.5, 0.6667, 0.1108], ["Si", 0.5, 0.1667, 0.1108], ["Si", 0.6667, 0.5, 0.1108], ["Si", 0.8333, 0.8333, 0.1108], ["Si", 0.6667, 1.0, 0.1108], ["Si", 0.8333, 0.3333, 0.1108], ["Si", 0.0, 0.6667, 0.1108], ["Si", 0.0, 0.1667, 0.1108], ["C", 0.1667, 0.6667, 0.1246], ["C", 0.3333, 0.0, 0.1246], ["C", 0.1667, 0.1667, 0.1246], ["C", 0.3333, 0.5, 0.1246], ["C", 0.5, 0.8333, 0.1246], ["C", 0.5, 0.3333, 0.1246], ["C", 0.6667, 0.6667, 0.1246], ["C", 0.8333, 0.0, 0.1246], ["C", 0.6667, 0.1667, 0.1246], ["C", 0.8333, 0.5, 0.1246], ["C", 0.0, 0.8333, 0.1246], ["C", 0.0, 0.3333, 0.1246], ["Si", 0.1667, 0.6667, 0.1661], ["Si", 0.3333, 0.0, 0.1661], ["Si", 0.1667, 0.1667, 0.1661], ["Si", 0.3333, 0.5, 0.1661], ["Si", 0.5, 0.8333, 0.1661], ["Si", 0.5, 0.3333, 0.1661], ["Si", 0.6667, 0.6667, 0.1661], ["Si", 0.8333, 0.0, 0.1661], ["Si", 0.6667, 0.1667, 0.1661], ["Si", 0.8333, 0.5, 0.1661], ["Si", 0.0, 0.8333, 0.1661], ["Si", 0.0, 0.3333, 0.1661], ["C", 1.0, 0.5, 0.1799], ["C", 0.1667, 0.8333, 0.1799], ["C", 0.0, 0.0, 0.1799], ["C", 0.1667, 0.3333, 0.1799], ["C", 0.3333, 0.6667, 0.1799], ["C", 0.3333, 0.1667, 0.1799], ["C", 0.5, 0.5, 0.1799], ["C", 0.6667, 0.8333, 0.1799], ["C", 0.5, 1.0, 0.1799], ["C", 0.6667, 0.3333, 0.1799], ["C", 0.8333, 0.6667, 0.1799], ["C", 0.8333, 0.1667, 0.1799], ["Si", 1.0, 0.5, 0.2215], ["Si", 0.1667, 0.8333, 0.2215], ["Si", 0.0, 0.0, 0.2215], ["Si", 0.1667, 0.3333, 0.2215], ["Si", 0.3333, 0.6667, 0.2215], ["Si", 0.3333, 0.1667, 0.2215], ["Si", 0.5, 0.5, 0.2215], ["Si", 0.6667, 0.8333, 0.2215], ["Si", 0.5, 1.0, 0.2215], ["Si", 0.6667, 0.3333, 0.2215], ["Si", 0.8333, 0.6667, 0.2215], ["Si", 0.8333, 0.1667, 0.2215], ["C", 0.1667, 0.6667, 0.2354], ["C", 0.3333, 0.0, 0.2354], ["C", 0.1667, 0.1667, 0.2354], ["C", 0.3333, 0.5, 0.2354], ["C", 0.5, 0.8333, 0.2354], ["C", 0.5, 0.3333, 0.2354], ["C", 0.6667, 0.6667, 0.2354], ["C", 0.8333, 0.0, 0.2354], ["C", 0.6667, 0.1667, 0.2354], ["C", 0.8333, 0.5, 0.2354], ["C", 0.0, 0.8333, 0.2354], ["C", 0.0, 0.3333, 0.2354], ["H", 0.1667, 0.6667, 0.2589], ["H", 0.3333, 0.0, 0.2589], ["H", 0.1667, 0.1667, 0.2589], ["H", 0.3333, 0.5, 0.2589], ["H", 0.5, 0.8333, 0.2589], ["H", 0.5, 0.3333, 0.2589], ["H", 0.6667, 0.6667, 0.2589], ["H", 0.8333, 0.0, 0.2589], ["H", 0.6667, 0.1667, 0.2589], ["H", 0.8333, 0.5, 0.2589], ["H", 0.0, 0.8333, 0.2589], ["H", 0.0, 0.3333, 0.2589], ["O", 0.9019, 0.1466, 0.8016], ["Ti", 0.1895, 0.8487, 0.6768], ["Ti", 0.3238, 0.0437, 0.8802], ["O", 0.3373, 0.5143, 0.919], ["Ti", 0.6519, 0.8572, 0.677], ["O", 0.5041, 0.0121, 0.6387], ["O", 0.2825, 0.409, 0.8131], ["O", 0.4666, 0.4631, 0.8629], ["O", 0.4954, 0.8252, 0.9148], ["O", 0.0128, 0.2167, 0.6911], ["O", 0.9644, 0.9539, 0.6399], ["Ti", 0.5647, 0.063, 0.7644], ["O", 0.6947, 0.5685, 0.8209], ["O", 0.7961, 0.8345, 0.811], ["Ti", 0.6674, 0.5891, 0.7165], ["Si", 0.0438, 0.4066, 0.8753], ["Ti", 0.6871, 0.3546, 0.8137], ["O", 0.1291, 0.7051, 0.7498], ["O", 0.7149, 0.7435, 0.7423], ["Ti", 0.7192, 0.6777, 0.778], ["O", 0.7486, 0.1858, 0.7495], ["O", 0.6653, 0.818, 0.9644], ["O", 0.6156, 0.2869, 0.9595], ["O", 0.4457, 0.3156, 0.9163], ["O", 0.2721, 0.5324, 0.736], ["Ti", 0.0218, 0.329, 0.6583], ["O", 0.0061, 0.4837, 0.6389], ["O", 0.3426, 0.6721, 0.9641], ["O", 0.4905, 0.1072, 0.8635], ["O", 0.7466, 0.0064, 0.7014], ["O", 0.2549, 0.1658, 0.8751], ["O", 0.6662, 0.1913, 0.6894], ["O", 0.4548, 0.9226, 0.7399], ["Ti", 0.6673, 0.8657, 0.8895], ["O", 0.0613, 0.5643, 0.8662], ["O", 0.661, 0.8546, 0.6377], ["O", 0.3904, 0.0472, 0.9213], ["O", 0.3273, 0.3416, 0.7568], ["O", 0.2654, 0.2532, 0.6983], ["O", 0.3459, 0.0112, 0.6892], ["Ti", 0.828, 0.3251, 0.9329], ["O", 0.8259, 0.9709, 0.9094], ["Ti", 0.4083, 0.3673, 0.671], ["Ti", 0.022, 0.6167, 0.783], ["Ti", 0.4933, 0.1336, 0.6662], ["O", 0.902, 0.2784, 0.8599], ["O", 0.4678, 0.7429, 0.6893], ["O", 0.758, 0.7654, 0.682], ["Ti", 0.8419, 0.1959, 0.7116], ["O", 0.6979, 0.7557, 0.862], ["O", 0.8523, 0.6869, 0.9637], ["O", 0.9783, 0.8104, 0.9171], ["Ti", 0.0023, 0.6759, 0.9368], ["O", 0.1662, 0.3636, 0.9646], ["O", 0.4801, 0.1814, 0.758], ["Ti", 0.5117, 0.6538, 0.9399], ["O", 0.5421, 0.3211, 0.6826], ["O", 0.8517, 0.4231, 0.7883], ["O", 0.4868, 0.4917, 0.6388], ["O", 0.713, 0.2089, 0.9046], ["Ti", 0.3051, 0.5104, 0.778], ["O", 0.6085, 0.9412, 0.7888], ["Si", 0.0785, 0.7121, 0.8514], ["Ti", 0.7417, 0.9889, 0.8157], ["O", 0.2177, 0.703, 0.6915], ["O", 0.4917, 0.328, 0.8015], ["O", 0.1654, 0.3217, 0.6369], ["O", 0.7914, 0.541, 0.6994], ["O", 0.1765, 0.8377, 0.6378], ["O", 0.1734, 0.826, 0.9641], ["O", 0.9172, 0.3784, 0.6909], ["Ti", 0.3611, 0.854, 0.937], ["O", 0.863, 0.185, 0.6384], ["O", 0.1117, 0.706, 0.8165], ["O", 0.498, 0.5182, 0.6993], ["O", 0.0197, 0.8351, 0.6857], ["O", 0.6838, 0.9957, 0.8556], ["O", 0.1842, 0.6839, 0.9227], ["Ti", 0.7001, 0.194, 0.8637], ["O", 0.8567, 0.5049, 0.9228], ["O", 0.1839, 0.388, 0.8724], ["O", 0.0956, 0.4611, 0.784], ["O", 0.6613, 0.704, 0.9161], ["Si", 0.7895, 0.7224, 0.8385], ["O", 0.3436, 0.6995, 0.7782], ["Ti", 0.8526, 0.8506, 0.937], ["O", 0.5056, 0.5185, 0.9653], ["Si", 0.3105, 0.6407, 0.6741], ["O", 0.2053, 0.8557, 0.8674], ["O", 0.8496, 0.671, 0.639], ["O", 0.0068, 0.2673, 0.7418], ["Si", 0.4668, 0.3235, 0.7645], ["O", 0.0164, 0.5091, 0.9641], ["Ti", 0.1784, 0.5016, 0.9387], ["Ti", 0.3031, 0.7266, 0.7417], ["O", 0.4809, 0.9704, 0.9659], ["O", 0.2275, 0.4695, 0.6817], ["O", 0.6159, 0.4742, 0.7533], ["Ti", 0.1846, 0.3411, 0.7168], ["O", 0.8303, 0.2056, 0.9634], ["O", 0.0168, 0.3852, 0.9124], ["O", 0.3267, 0.6657, 0.6391], ["O", 0.8899, 0.6793, 0.7776], ["Si", 0.4543, 0.2103, 0.9399], ["Ti", 0.927, 0.2919, 0.7771], ["Ti", 0.3289, 0.3557, 0.8883], ["O", 0.659, 0.1764, 0.8123], ["Si", 0.9002, 0.8093, 0.661], ["O", 0.9333, 0.7295, 0.8514], ["Ti", 0.4636, 0.4669, 0.8228], ["Ti", 0.7585, 0.3883, 0.6764], ["O", 0.3639, 0.1835, 0.6407], ["O", 0.6819, 0.3305, 0.6382], ["O", 0.9765, 0.9859, 0.9636], ["O", 0.7197, 0.3715, 0.8516], ["O", 0.3326, 0.1653, 0.9651], ["O", 0.5113, 0.5992, 0.7909]]}, "definitions": "The barrier for holes is the channel's valence edge less the insulator's, and that for electrons is the insulator's conduction edge less the channel's. By our own rule, the glass's valence edge passes over one filled level for every 20 anions, which in oxides usually puts it 0.2 to 0.7 eV under the highest, and with nitrogen can put it further. Its conduction edge passes over up to as many empty levels that are spread over fewer than ten atoms.", "notes_on_the_results": {"known_limit": "Against 12 measured cases on GaN and SiC, ten of this method's conduction edges were within about 0.8 eV, as often high as low. MgO's was about 3 eV too low, and that of an oxide of Al and Ti 1.5 eV too high. So a change in the barrier for electrons between insulators was no better than predicting none. "}, "run_times": ["r²SCAN and HSE06 on the channel's crystal (8 atoms): 8 s on 16 vCPUs (Intel Xeon).", "melt, quench and vibrations of the glass with PET-MAD, 6 runs (105 atoms): 2,420 to 3,205 s each on 4 vCPUs (AMD EPYC).", "r²SCAN relaxation of the glass in the DFT code, 6 runs (105 atoms): 201 to 1,240 s each on 16 vCPUs (AMD EPYC, Intel Xeon).", "levels of the glass in the DFT code, once with HSE06 and twice with dielectric-dependent PBE0, 6 runs (105 atoms): 332 to 901 s each on 16 vCPUs (AMD EPYC, Intel Xeon).", "melt and quench of the insulator on the channel with PET-MAD, 10 runs (285 atoms): 580 to 1,775 s each on 16 vCPUs (AMD EPYC, Intel Xeon).", "r²SCAN relaxation of the stack in the DFT code, 10 runs (381 atoms): 153 to 373 s each on 16 vCPUs (AMD EPYC, Intel Xeon)."]}